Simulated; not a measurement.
{"formula": "Pr5Si2O8(SeO3)3F", "space_group": "P-1", "property": "point defect", "of": {"defect": "Pr vacancy", "site": ["Pr", "2i", 0.3524, 0.4701, 0.2605]}, "method": {"name": "DD-RSH-CAM supercell at one k-point, with the atoms held where r²SCAN left them after a search in PBEsol, and corrected for its size", "program": "VASP 6.6.1, with our DFT code for the band gap and the permittivities, and pydefect 0.10.1 for the correction"}, "notes": ["At a charge of −1 or above, the vacancy's holes can bond the anions around it in many ways. So further starting structures brought those anions together, or moved one towards the empty site. The most promising new structures, if any, were also relaxed in r²SCAN, and count where it finds them clearly lower. A still lower one isn't ruled out. A real Pr ion may take a hole itself, and turn tetravalent, so a state or level that has holes on other atoms may not be real.", "Only the nearest neighbours are listed, so longer bonds may be left out.", "In our tests on nine oxides of Zn, Cd or main-group metals, DD-RSH-CAM's gap was always wider than the measured one, by 0.7 eV on average. So this gap may be too wide, and levels may lie nearer one edge or both than is given.", "The remaining notes are on the crystal's structure and ground state.", "Pr is calculated as trivalent, with its 4f electrons held in the core, so their moment and levels are left out. Its PAW file is pslibrary's, regenerated with an added f projector that was set by agreement with VASP.", "Pr's filled 4f level can really lie above the anions' bands, and narrow the gap greatly.", "The gap in r²SCAN is usually too narrow, unless a real 4f level lies inside it."], "caution": "Some of these results are doubtful; see the notes after them.", "structure": {"cell": {"a": 7.059, "b": 9.865, "c": 12.927, "alpha": 70.55, "beta": 76.87, "gamma": 69.47}, "sites": [["Pr", "2i", 0.0951, 0.1365, 0.3961], ["Pr", "2i", 0.298, 0.9738, 0.7365], ["Pr", "2i", 0.2983, 0.4185, 0.6228], ["Pr", "2i", 0.3107, 0.9197, 0.1441], ["Pr", "2i", 0.3524, 0.4701, 0.2605], ["Si", "2i", 0.1183, 0.7229, 0.3832], ["Si", "2i", 0.4779, 0.7941, 0.5287], ["Se", "2i", 0.0836, 0.6273, 0.8386], ["Se", "2i", 0.0869, 0.226, 0.8924], ["Se", "2i", 0.464, 0.2932, 0.0264], ["O", "2i", 0.0214, 0.9053, 0.3448], ["O", "2i", 0.0227, 0.0852, 0.8733], ["O", "2i", 0.0296, 0.6277, 0.3326], ["O", "2i", 0.0896, 0.6615, 0.5178], ["O", "2i", 0.0944, 0.8019, 0.7617], ["O", "2i", 0.0961, 0.3772, 0.2289], ["O", "2i", 0.143, 0.1614, 0.0221], ["O", "2i", 0.2456, 0.905, 0.526], ["O", "2i", 0.293, 0.5151, 0.78], ["O", "2i", 0.3224, 0.1947, 0.8112], ["O", "2i", 0.3542, 0.6904, 0.3185], ["O", "2i", 0.3626, 0.6732, 0.0881], ["O", "2i", 0.3778, 0.1703, 0.587], ["O", "2i", 0.4284, 0.1968, 0.3692], ["O", "2i", 0.4388, 0.692, 0.8711], ["O", "2i", 0.4537, 0.8987, 0.9499], ["O", "2i", 0.4916, 0.3879, 0.4418], ["F", "2i", 0.3468, 0.0482, 0.2565]], "relaxed_in": "r²SCAN", "starting_structure": "a calculated one from the Materials Project"}, "values": {"host_band_gap_eV": 7.17, "stable_charges": null, "transition_levels": [{"charges": "+3/+2", "above_valence_band_eV": null, "below_conduction_band_eV": null}, {"charges": "+2/+1", "above_valence_band_eV": null, "below_conduction_band_eV": null}, {"charges": "+1/-1", "above_valence_band_eV": null, "below_conduction_band_eV": null}, {"charges": "-1/-3", "above_valence_band_eV": 3.15, "below_conduction_band_eV": 4.02}]}, "ground_state": {"method": "r²SCAN", "program": "our DFT code", "energy_above_hull_meV_per_atom": 0, "magnetic_order_without_4f_moments": "none"}, "notes_on_the_results": {"notes": ["Charges from +3 to −3 were calculated, in a supercell of 112 atoms whose images lie 9.9 Å apart. There, at one mean-value k-point, away from Γ, VASP relaxed 68 defect structures with PBEsol, and then, with r²SCAN, the best at each charge that the defect held. A relaxation stops, often at its first step in the second functional, once it is predicted to gain under 4 meV more in the first or 8 meV in the second, and that gain is counted. One that runs out of steps may have up to 50 meV left. The size correction (after Kumagai and Oba) uses a static permittivity of 10.9 to 17.3 by axis. Of three sites it is on the one that is lowest at a charge of −3, by 0.25 and 0.98 eV in PBEsol. Its other charges were started only there, and on another site its levels may differ. Of the five sites that Pr has, only three were calculated.", "VASP then ran DD-RSH-CAM on eight of the defect's structures and on the perfect cell, with the atoms held. Those are the states that were stable in r²SCAN or might become so, and the hybrid hasn't tested any other charge. The valence-band top is the perfect cell's highest level, moved by r²SCAN's step from its k-point to the true top, and the gap of 7.2 eV is DD-RSH-CAM's by our DFT code. The 4f electrons of Pr are held in the core, so any band edge, level or trapping that they would bring is left out. DD-RSH-CAM's share of exact exchange falls from 100% at short range to 28% at long range, which is the inverse of the crystal's electronic permittivity, and is half way between at 0.4 Å.", "As the Fermi level rises through the gap, the defect's charge seems to go from +3 to +2, then +1, then −1, then −3. (+3/+2) isn't settled, and came out 0.41 eV above the valence-band top and 6.76 eV below the conduction-band bottom. (+2/+1) isn't settled, and came out 0.82 eV above the valence-band top and 6.35 eV below the conduction-band bottom. (+1/−1) isn't settled: at a charge of 0, its hole might trap itself in so polar a crystal, and no distortion that would trap it was calculated. Whatever that state's energy, the charges +1 and −1 cross 1.69 eV above the valence-band top and 5.49 eV below the conduction-band bottom, so the acceptor level is at least that deep. The charge of +1 may not be stable at all, since the state at a charge of 0 may lie lower. (−1/−3) lies 3.15 eV above the valence-band top and 4.02 eV below the conduction-band bottom. It takes more than one electron at once (negative U), and there the charge −2 lies 0.35 eV higher.", "Counting from the valence-band top, the study from r²SCAN's energies, in HSE06's gap of 5.6 eV, has (+3/+1) at 0.22 eV; (+1/−1) unsettled at 0.94 eV; (−1/−2) unsettled at 1.47 eV; (−2/−3) at 2.23 eV. That puts (+3/+1) 5.37 eV and (−2/−3) 3.36 eV below HSE06's conduction-band bottom. That study's energy at a charge of −2 isn't plain r²SCAN's, whose self-interaction tends to spread a carrier. The trapped hole's energy is taken from its orbital, as calculated in the same structure without that carrier.", "At a charge of −3, its 8 nearest O (at first 2.45 to 2.58 Å away) move by up to 0.4 Å outwards. At a charge of −1, one O atom nearby moves 1.9 Å towards the site, and then has 1 Se at 1.61 Å. At a charge of +1, one O atom nearby moves 2.3 Å towards the site, and then has 1 Se at 1.61 Å, while one other O atom moves 1.2 Å, and two O have formed a bond of 1.44 Å. At a charge of +2, with one unpaired electron and 96% of the atoms' spin on three O, one O atom nearby moves 2.5 Å, into the empty site, and then has 1 O at 1.22 Å, while one other O atom moves 1.4 Å towards the site. At a charge of +3, one O atom nearby moves 2.5 Å, into the empty site, and then has 1 O at 1.24 Å, while one other O atom moves 1.4 Å towards the site.", "At a charge of +2, DD-RSH-CAM leaves a force of 3.2 eV/Å, net of any in the perfect cell, on an atom, so that state might gain up to some tenths of an eV by relaxing. With self-interaction taken out, the study in r²SCAN traps a hole 2.23 eV from the valence-band top, at a charge of −2. Methods can differ by half an eV or more on such a carrier, even on one structure.", "These further numbers aren't settled. By DD-RSH-CAM's own states, at +3, +2, +1, 0, −1, −2 and −3, (0/−1) lies 0.61 eV inside the valence band."], "on_the_method": {"known_error": "This sort of defect wasn't checked systematically, but donors' levels deeper than 0.1 eV were 0.4 eV from measured ones on average, and anion vacancies' 0.2 eV."}}, "run_times": {"this_property": ["Our DFT code, r²SCAN DFPT permittivity and Born charges with their ground state (56 atoms, 18 k-points, 32-point k-mesh for the field's response in a reduced basis): 19 min on 16 vCPUs (Intel Xeon).", "Our DFT code, RPA@r²SCAN dielectric matrix at one q-point with its ground state (56 atoms, 2 k-points, 3,290 empty bands, 100 eV screening cutoff): 7.6 min on 16 vCPUs (Intel Xeon).", "Our DFT code, DD-RSH-CAM single point (56 atoms, 8 k-points): 7.7 min on 32 vCPUs (Intel Xeon).", "Our DFT code, DD-RSH-CAM's screened stand-in single point with band energies (56 atoms, 8 k-points, bands at 5 k-points): 14 min on 32 vCPUs (Intel Xeon).", "Our DFT code, r²SCAN single point (56 atoms, 18 k-points): 17 s on 16 vCPUs (AMD EPYC).", "Our DFT code, HSE06 single point with band energies (56 atoms, 8 k-points, bands at 5 k-points): 8.6 min on 32 vCPUs (AMD EPYC).", "Our DFT code, r²SCAN single point with band energies (56 atoms, 24 k-points, bands at 4 k-points): 16 s on 16 vCPUs (AMD EPYC).", "Our DFT code, r²SCAN DFPT Γ-point phonons, permittivity and Born charges with their ground state (56 atoms, 18 k-points, 32-point k-mesh for the field's response in a reduced basis): 3.9 h on 16 vCPUs (AMD EPYC).", "pydefect, finite-size charge corrections, 86 runs: 2 to 8 s each on 4 vCPUs (AMD EPYC), summing to 3.8 min.", "Its runs, timed or not, include those on the perfect crystal, and the semilocal search for the defect's structures."]}}